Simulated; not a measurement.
{"formula": "In3AsSe6", "space_group": "P-1", "property": "point defect", "of": {"defect": "Sn on As's site"}, "method": {"name": "r²SCAN+rVV10 supercell at one k-point, searched from several starting structures in PBEsol, corrected for its size, and set against HSE06's band edges", "program": "VASP 6.6.1, with our DFT code for the band edges and the permittivity, and pydefect 0.10.1 for the correction", "known_error": "Twenty donors' levels were 0.15 eV from measured ones on average, but the seven deeper than 0.1 eV were 0.4 off and the worst 1.4; formation energies were 0.5 eV off for Schottky and Frenkel pairs, nearly all in halides, and a like calculation of neutral oxygen vacancies was 0.8 eV off."}, "notes": ["Charges from +1 to −1 were calculated, in a supercell of 60 atoms whose images lie 12.1 Å apart. There, at one mean-value k-point, away from Γ, VASP relaxed nine defect structures with PBEsol, and then, with r²SCAN+rVV10, the best at each charge that the defect held. A relaxation stops, often at its first step in the second functional, once it is predicted to gain under 4 meV more in the first or 8 meV in the second, and that gain is counted. One that runs out of steps may have up to 50 meV left. The size correction (after Kumagai and Oba) uses a static permittivity of 13.2 to 18.9 by axis."], "caution": "Some of these results are doubtful; see the notes after them.", "structure": {"cell": {"a": 4.043, "b": 11.41, "c": 12.851, "alpha": 108.5, "beta": 92.4, "gamma": 102.27}, "sites": [["In", "2i", 0.0411, 0.1721, 0.1185], ["In", "2i", 0.2369, 0.6769, 0.2775], ["In", "2i", 0.347, 0.6409, 0.6429], ["As", "2i", 0.1261, 0.0899, 0.7663], ["Se", "2i", 0.0459, 0.192, 0.3383], ["Se", "2i", 0.2651, 0.5461, 0.4054], ["Se", "2i", 0.2572, 0.9506, 0.0939], ["Se", "2i", 0.2898, 0.3358, 0.8579], ["Se", "2i", 0.2704, 0.9144, 0.3806], ["Se", "2i", 0.3694, 0.6657, 0.8599]], "relaxed_in": "r²SCAN+rVV10", "starting_structure": "a calculated one from the Alexandria database"}, "values": {"host_band_gap_eV": 1.41, "stable_charges": [1, 0, -1], "transition_levels": [{"charges": "+1/0", "above_valence_band_eV": 0.77, "below_conduction_band_eV": 0.64}, {"charges": "0/-1", "above_valence_band_eV": 0.78, "below_conduction_band_eV": 0.63}], "formation_energy_with_fermi_level_at_valence_band_top_eV": {"+1": -0.25, "0": 0.52, "-1": 1.3}, "formation_energy_with_fermi_level_in_mid_gap_eV": 0.45, "growth_for_these_energies": {"favours_the_defect": "most", "chemical_potentials_from_elements_at_0_K_eV": {"Sn": -0.87, "As": 0.0}, "in_equilibrium_with": ["the phases into which the crystal would decompose, in its place", "elemental As", "solid As₂Se₃ from the Materials Project", "solid SnSe₂ from the Materials Project"]}, "unpaired_electrons": {"+1": 0, "0": 1, "-1": 0}, "capture_of_a_carrier": {"charge_before": -1, "captures": "hole", "zero_phonon_line_eV": 0.78, "relaxation_energy_eV": 0.31, "mean_phonon_energy_meV": 14, "huang_rhys_factor": 22.6, "classical_barrier_to_nonradiative_capture_eV": 0.18, "emission_peak_if_radiative_eV": 0.47, "emission_width_at_300_K_eV": 0.3}}, "ground_state": {"method": "r²SCAN+rVV10", "program": "our DFT code", "energy_above_hull_meV_per_atom": 35, "magnetic_order": "none"}, "notes_on_the_results": {"notes": ["Aligned by the mean electrostatic potential, HSE06's valence-band top lies 0.20 eV below r²SCAN+rVV10's, and its conduction-band bottom 0.18 eV above r²SCAN+rVV10's, whose gap is 1.04 eV with the supercell's settings. Unless it is said below, a deep level stays put while those edges move, so its depth changes by that edge's shift.", "At a charge of −1, it has 6 Se at 2.75 to 3.19 Å, where As had 6 Se at 2.41 to 3.21 Å, and lies 0.3 Å off the site. At a charge of 0, with one unpaired electron, it has 6 Se at 2.62 to 3.12 Å, where As had 6 Se at 2.41 to 3.21 Å. At a charge of +1, it has 6 Se at 2.58 to 2.91 Å, where As had 4 Se at 2.41 to 2.98 Å, and lies 0.3 Å off the site.", "These energies put the crystal 35 meV per atom above its competing phases of other formulas, so it is taken as level with them, which narrows the chemical potentials' range or fixes them.", "At a charge of −1 the defect can capture a hole from the valence-band top, which frees 0.78 eV. The atoms then move, by 7.2 amu^½ Å in mass-weighted distance, and give 0.31 eV to phonons, so the emission peaks at 0.47 eV. Of that relaxation, 0.08 eV is the correction for the cell's size, mostly for the ions' polarisation beyond it. The motion and its forces are only those within the cell. By the forces that set off that motion, the phonons' mean energy is 14 meV, and so the Huang–Rhys factor is 23. That makes the band 0.15 eV wide at half its height in the cold, and 0.30 eV at 300 K. The two states' parabolas cross 0.18 eV up, which is the classical barrier to capture without light. Any error in HSE06's gap passes into these energies. Stiff modes rule the phonons' mean energy, so the Huang–Rhys factor is a lower bound. In our tests in GaN, this method's emission peaks were 0.15 to 0.9 eV too low.", "With the Fermi level less than 0.25 eV above the valence-band top, or less than 0.12 eV below the conduction-band bottom, its energy is below zero, so it would form until it had pushed the Fermi level back.", "The charge 0 is stable by only 0.01 eV, which is within this method's error, so it may not be stable at all. Only the nearest neighbours are listed, so longer bonds may be left out.", "The remaining notes are on the crystal's structure and ground state.", "The crystal's relaxation moved far from the starting structure.", "The crystal's strongest bonds, judged by their lengths, formed layers before its relaxation, and now form a three-dimensional network.", "At its size, the gap in r²SCAN+rVV10 is typically 20 to 40% too narrow, by our tests, and can be under half the real one."]}, "run_times": {"this_property": ["Our DFT code, r²SCAN single point, 2 runs (20 atoms): 23 s (20 k-points) and 40 s (90 k-points) on 4 vCPUs.", "Our DFT code, r²SCAN single point with band energies, 3 runs (20 atoms, 20 k-points): from 16 s (bands at 30 k-points) to 25 s (bands at 75 k-points) on 16 vCPUs, summing to 66 s.", "Our DFT code, r²SCAN single point with band energies, 2 runs (20 atoms): 33 s (48 k-points, bands at 4 k-points) and 1.9 min (20 k-points, bands at 61 k-points) on 4 vCPUs.", "Our DFT code, HSE06 single point with band energies (20 atoms, 24 k-points, bands at 6 k-points): 3.7 min on 32 vCPUs (AMD EPYC).", "Our DFT code, r²SCAN DFPT Γ-point phonons, permittivity and Born charges with their ground state (20 atoms, 32 k-points, further k-points of its own for the field's response): 5.3 min on 16 vCPUs (Intel Xeon).", "pydefect, finite-size charge corrections, 9 runs: 2 to 3 s each on 4 vCPUs (AMD EPYC), summing to 20 s.", "Its runs, timed or not, include those on the perfect crystal, and any on an element, but not those behind its hull of competing phases."]}}